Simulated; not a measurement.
{"material": "NbN on GaN(0001)", "family": "contacts to nitride semiconductors", "design": {"semiconductor": "GaN", "face": "(0001)", "contact": "NbN"}, "name": "NbN on GaN(0001)", "semiconductor": "GaN", "semiconductor_face": "(0001)", "contact": "NbN", "contact_structure": "rock salt", "contact_space_group": "Fm-3m", "spin": "none, so any magnetic order is left out", "terminating_element": null, "segregated_element": null, "method": "Periodic cells of alternating semiconductor and contact, each with two interfaces and its own orientation of the contact, which takes the strain. The learned potential PET-MAD chose each cell's endings and arrangement. Our DFT code then relaxed all but the semiconductor's middle in r²SCAN (PAW, 480 eV). A barrier joins r²SCAN's Fermi level to the bulk's HSE06 band edges through the electrostatic potential in that middle, with spin–orbit coupling in the valence edge. It is the named face's, and the interface energy is the mean of that face's and the opposite one's. The interface energy is against the bulk semiconductor and a bulk supercell of the strained contact that is free to distort, at the chemical potentials given, which are in the middle of any range that is left free, and against the pure element for any added atoms. That supercell has the area in which the cell was searched, and is at least 8 Å thick. The interface energy with no reservoir has each cell at the potentials that favour it least, of those that the two crystals allow. A relaxation has settled once its forces are under 0.12 eV/Å and the next step promises under 0.03 eV, or once they are under 0.35 eV/Å and two steps have gained under 0.03 eV.", "check_against_measurements": {"summary": "This method failed its comparison with measurements on such contacts. Against published electron barriers of 13 contacts on GaN and AlN, it was 1.16 eV off (root mean square), though studies of n-type and p-type layers differ by more than that among themselves. Within one study, the difference between two contacts was 1.00 eV off, which is worse than the 0.42 eV of predicting none. AlGaN₂, BN, most compounds and interface energies are unchecked. That comparison came before the search was made to favour stoichiometric faces, and a rerun of most of its cases was still worse than predicting none. The calculated gaps of GaN and AlN are 3.15 and 5.61 eV, against a measured 3.43 (Liu et al., MRS Proceedings) and 6.02 (Physical Review B 82, 075208, 2010). So these values are this method's, and aren't known to be a real contact's.", "properties": {}}, "notes": ["with one cell, the barrier is that of the arrangement found, and another search could give a different one", "on this polar face the barrier is rough, as the potential's slope in the semiconductor's middle is followed in a straight line to the face", "every interface is clean and at 0 K; the search lets the outer 3 to 4 Å of each crystal mix, which for a reactive metal can take up most or all of the contact, as that may be only 11 Å thick", "the search is short and can miss the lowest arrangement, and the barriers have no image lowering or band bending", "the k-mesh is shifted to leave out the zone's centre, so states at a band's very edge aren't sampled; a negative barrier means that the Fermi level lies in the band, and its size is rough", "VASP supplied the band edges' small steps from the k-mesh to the true extrema, and the spin–orbit shift", "the search could add or remove outer atoms, so the element that meets the contact needn't be the one that usually ends this face"], "caution": "Some of these results are doubtful; see the notes after them.", "electron_barrier_eV": 0.8, "hole_barrier_eV": 2.35, "hse06_band_gap_eV": 3.15, "interface_energy_J_per_m2": 0.33, "interface_energy_with_no_reservoir_J_per_m2": 0.73, "values_are": "means over the cells", "cells_without_a_result": 0, "barrier_standard_error_eV": 0.27, "barrier_standard_error_is": "from the 0.27 eV by which such a contact's cells usually scatter", "chemical_potentials_against_the_elements_eV": {"Ga": -0.65, "N": -0.65, "Nb": -1.56}, "cells": [{"contact_face": "(111)", "contact_strains_percent": [2.2, 2.2], "area_angstrom2": 26.4, "formula": "Ga24N42Nb16", "electron_barrier_eV": 0.8, "hole_barrier_eV": 2.35, "interface_energy_J_per_m2": 0.33, "rough_electron_barrier_at_the_opposite_face_eV": 1.95, "k_mesh": [6, 6, 1], "largest_force_eV_per_angstrom": 0.188, "relaxation_settled": false, "thickest_mixed_layer_angstrom": 0.0, "contact_atoms": 31, "contact_atoms_over_3.6_angstrom_from_the_semiconductors": 17, "structure_from_the_learned_potential": {"lattice_angstrom": [[0.0, 5.523, 0.0], [-4.783, -2.761, 0.0], [0.097, -0.073, 35.448]], "species": ["Nb", "Nb", "Nb", "N", "N", "N", "Nb", "N", "N", "N", "Ga", "Ga", "Ga", "N", "N", "N", "Ga", "Ga", "Ga", "N", "N", "N", "Ga", "Ga", "Ga", "N", "N", "N", "Ga", "Ga", "Ga", "N", "N", "N", "Ga", "Ga", "Ga", "N", "N", "N", "Ga", "Ga", "Ga", "N", "N", "N", "Ga", "Ga", "Ga", "N", "N", "N", "Ga", "Ga", "Ga", "N", "N", "N", "Nb", "Nb", "Nb", "N", "N", "N", "Nb", "Nb", "Nb", "N", "N", "N", "Nb", "Nb", "Nb", "N", "N", "N", "Nb", "Nb", "Nb", "N", "N", "N"], "cartesian_positions_angstrom": [[-4.638, 2.655, -14.36], [-1.572, 2.958, -14.312], [-3.378, -0.056, -14.314], [-0.08, 1.787, -13.278], [-1.604, -0.82, -13.282], [-3.102, 1.809, -13.276], [-1.608, 0.926, -12.103], [-3.082, 0.06, -10.702], [-1.59, 2.644, -10.698], [-0.099, 0.058, -10.694], [-4.682, -0.867, -10.046], [-1.589, 4.49, -10.044], [-3.284, 1.899, -10.041], [-1.593, 4.582, -8.091], [-4.761, -0.909, -8.091], [-3.203, 1.852, -8.089], [-0.008, 0.007, -7.461], [-1.591, 2.751, -7.46], [-3.176, 0.006, -7.459], [-3.184, 0.002, -5.506], [-0.001, 0.002, -5.508], [-1.592, 2.758, -5.507], [0.003, 1.842, -4.869], [-1.592, -0.921, -4.869], [-3.188, 1.842, -4.869], [0.0, 1.841, -2.917], [-1.594, -0.92, -2.917], [-3.188, 1.841, -2.917], [-3.188, 0.0, -2.277], [0.0, 0.0, -2.277], [-1.594, 2.761, -2.277], [-3.188, 0.0, -0.32], [0.0, 0.0, -0.32], [-1.594, 2.761, -0.32], [0.0, 1.841, 0.32], [-1.594, -0.92, 0.32], [-3.188, 1.841, 0.32], [0.0, 1.841, 2.277], [-1.594, -0.92, 2.277], [-3.188, 1.841, 2.277], [-3.188, 0.0, 2.917], [0.0, 0.0, 2.917], [-1.594, 2.761, 2.917], [-3.19, 0.0, 4.882], [-0.001, -0.002, 4.881], [-1.594, 2.761, 4.88], [-0.002, 1.84, 5.5], [-1.595, -0.922, 5.501], [-3.188, 1.842, 5.503], [-1.597, -0.924, 7.468], [-0.005, 1.84, 7.469], [-3.19, 1.842, 7.468], [-0.006, 0.002, 8.079], [-3.194, -0.005, 8.071], [-1.592, 2.761, 8.093], [-0.003, 5.498, 10.034], [-3.179, 0.006, 10.026], [-1.614, 2.764, 10.047], [-3.195, 1.835, 10.987], [-1.614, -0.896, 11.092], [0.007, 1.824, 11.2], [-3.089, 3.572, 12.367], [-1.68, 0.927, 12.336], [-4.79, 0.998, 12.349], [-3.268, -0.069, 13.448], [-0.02, 0.115, 13.503], [-1.45, 2.67, 13.605], [-1.604, 4.61, 14.785], [-3.24, 1.818, 14.796], [0.201, 1.773, 14.922], [-0.106, 3.6, 16.048], [-1.562, 1.009, 15.927], [-3.047, 3.603, 16.221], [-3.119, 0.082, 17.258], [-0.028, 5.438, 17.252], [-1.428, 2.571, 17.411], [-1.617, 4.5, 18.501], [-3.111, 1.896, 18.577], [0.21, 1.673, 18.557], [0.066, 3.597, 19.713], [-1.506, 0.839, 19.741], [-3.057, 3.645, 19.886]]}, "structure_relaxed_in_r2scan": {"lattice_angstrom": [[0.0, 5.523, 0.0], [-4.783, -2.761, 0.0], [0.158, -0.091, 35.503]], "species": ["Nb", "Nb", "Nb", "N", "N", "N", "Nb", "N", "N", "N", "Ga", "Ga", "Ga", "N", "N", "N", "Ga", "Ga", "Ga", "N", "N", "N", "Ga", "Ga", "Ga", "N", "N", "N", "Ga", "Ga", "Ga", "N", "N", "N", "Ga", "Ga", "Ga", "N", "N", "N", "Ga", "Ga", "Ga", "N", "N", "N", "Ga", "Ga", "Ga", "N", "N", "N", "Ga", "Ga", "Ga", "N", "N", "N", "Nb", "Nb", "Nb", "N", "N", "N", "Nb", "Nb", "Nb", "N", "N", "N", "Nb", "Nb", "Nb", "N", "N", "N", "Nb", "Nb", "Nb", "N", "N", "N"], "cartesian_positions_angstrom": [[-4.571, 2.639, -14.334], [-1.63, 3.028, -14.272], [-3.421, -0.13, -14.276], [-0.104, 1.791, -13.278], [-1.599, -0.823, -13.253], [-3.111, 1.785, -13.268], [-1.616, 0.917, -12.131], [-3.086, 0.059, -10.697], [-1.594, 2.642, -10.695], [-0.102, 0.057, -10.691], [-4.688, -0.869, -10.053], [-1.593, 4.489, -10.052], [-3.287, 1.899, -10.05], [-1.593, 4.58, -8.09], [-4.766, -0.91, -8.09], [-3.207, 1.848, -8.09], [-0.009, 0.005, -7.466], [-1.595, 2.748, -7.466], [-3.178, 0.003, -7.466], [-3.184, 0.0, -5.506], [-0.004, 0.003, -5.505], [-1.596, 2.756, -5.505], [0.002, 1.842, -4.875], [-1.594, -0.924, -4.875], [-3.191, 1.84, -4.875], [0.0, 1.841, -2.917], [-1.594, -0.92, -2.917], [-3.188, 1.841, -2.917], [-3.188, 0.0, -2.277], [0.0, 0.0, -2.277], [-1.594, 2.761, -2.277], [-3.188, 0.0, -0.32], [0.0, 0.0, -0.32], [-1.594, 2.761, -0.32], [0.0, 1.841, 0.32], [-1.594, -0.92, 0.32], [-3.188, 1.841, 0.32], [0.0, 1.841, 2.277], [-1.594, -0.92, 2.277], [-3.188, 1.841, 2.277], [-3.188, 0.0, 2.917], [0.0, 0.0, 2.917], [-1.594, 2.761, 2.917], [-3.192, 0.002, 4.876], [0.003, 0.001, 4.876], [-1.595, 2.766, 4.88], [0.001, 1.841, 5.506], [-1.596, -0.912, 5.505], [-3.188, 1.841, 5.511], [-1.598, -0.904, 7.462], [0.0, 1.84, 7.465], [-3.186, 1.842, 7.469], [-0.003, 0.003, 8.101], [-3.196, -0.001, 8.112], [-1.584, 2.777, 8.068], [0.014, 5.504, 10.046], [-3.184, 0.029, 10.059], [-1.603, 2.788, 10.0], [-3.078, 1.927, 10.952], [-1.624, -0.837, 11.189], [0.013, 1.776, 11.24], [-3.106, 3.547, 12.379], [-1.719, 1.015, 12.326], [-4.803, 0.94, 12.4], [-3.229, -0.067, 13.468], [-0.085, 0.082, 13.536], [-1.525, 2.658, 13.727], [-1.53, 4.575, 14.847], [-3.296, 1.822, 14.792], [0.219, 1.873, 14.935], [0.132, 3.692, 16.273], [-1.532, 1.001, 15.903], [-2.927, 3.56, 16.18], [-2.993, -0.058, 17.356], [0.056, 5.616, 17.219], [-1.416, 2.564, 17.454], [-1.325, 4.53, 18.511], [-3.164, 1.796, 18.559], [0.112, 1.631, 18.635], [0.15, 3.528, 19.857], [-1.468, 0.825, 19.761], [-2.967, 3.626, 19.822]]}}], "notes_on_the_results": {"notes": ["the relaxation of cell 1 stopped before it had settled, so those values aren't a fully relaxed interface's", "at this strain the contact's ideal crystal is unstable, and distorts in the cell as it does in the bulk; the interface energy is rough, since a thin film needn't distort just as that bulk does, and each 0.03 eV an atom between them is worth about 0.3 J/m², or 28% of a typical 1 J/m²", "the search could add or remove atoms at the chemical potentials given, as if from a reservoir, and the interface energy includes what that gained; had the two crystals been their only source, with pure elements left over, the same cells would give 0.73 J/m², or less if those elements reacted in turn"]}, "run_times": ["structure search with the learned potential PET-MAD, 2 runs (82 to 192 atoms): 400 to 597 s each on 16 vCPUs (AMD EPYC, Intel Xeon).", "r²SCAN relaxation in our DFT code (82 atoms): 350 s on 16 vCPUs (AMD EPYC).", "r²SCAN single point in our DFT code (82 atoms): 194 s on 16 vCPUs (AMD EPYC).", "relaxation of the strained bulk contact with the learned potential PET-MAD (2 atoms): 14 s on 4 vCPUs (AMD EPYC).", "relaxations of a shaken bulk supercell with the learned potential PET-MAD (24 atoms): 24 s on 16 vCPUs (AMD EPYC).", "r²SCAN relaxation of a bulk supercell of the contact in our DFT code (24 atoms): 136 s on 16 vCPUs (Intel Xeon).", "r²SCAN single point of a bulk supercell of the contact in our DFT code, 2 runs (24 atoms): 17 to 41 s each on 16 vCPUs (Intel Xeon).", "r²SCAN single points of the bulk references in our DFT code (2 atoms): 8 s on 16 vCPUs (Intel Xeon)."]}